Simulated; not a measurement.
{"formula": "KNaCe2S4", "space_group": "Imma", "property": "Bader charges", "method": {"name": "r²SCAN+rVV10, with Bader's analysis of the density", "program": "our DFT code", "known_error": "In our tests on over 100 crystals, our DFT code's and VASP's mean charges of an element differed by 0.01 e in the median, and by about 0.3 e at most, in perchlorates, where our DFT code's match a calculation with all the electrons."}, "notes": ["A Bader charge is not an oxidation state: in a salt it's usually smaller, and in an alloy it also counts how the atoms share the space.", "Our own script averages the atoms' charges, and gives any maximum of the density on a bond between two like atoms of a non-metal or metalloid to those atoms.", "The remaining notes are on the crystal's structure and ground state.", "r²SCAN leaves the 4f electron of trivalent Ce at the Fermi level, which can make an insulator a metal. A partly filled 4f shell has several states in r²SCAN, and a calculation can end in one that is up to 0.1 eV per atom above the lowest.", "Beside the open 4f shell of trivalent Ce, Eu or Yb, the gap in r²SCAN+rVV10 usually opens at the 4f levels, and was 4 to 8 times too narrow in our tests on five oxides.", "r²SCAN+rVV10 can choose the wrong magnetic order, or give one to a crystal that really has none."], "caution": "The crystal's structure or ground state is in some doubt; see the notes after the results.", "values": {"mean_charges_e": {"K": 0.79, "Na": 0.88, "Ce": 1.88, "S": -1.36}, "mean_basin_volumes_Å3": {"K": 19.5, "Na": 10.4, "Ce": 20.5, "S": 34.9}}, "structure": {"cell": {"a": 8.348, "b": 8.475, "c": 11.912}, "sites": [["K", "4c", 0.25, 0.25, 0.25], ["Na", "4a", 0, 0, 0], ["Ce", "4b", 0, 0, 0.5], ["Ce", "4d", 0.25, 0.25, 0.75], ["S", "8h", 0, 0.0217, 0.7413], ["S", "8i", 0.2354, 0.25, 0.5102]], "relaxed_in": "r²SCAN+rVV10", "starting_structure": "a calculated one from the Alexandria database"}, "ground_state": {"method": "r²SCAN+rVV10", "program": "our DFT code", "energy_above_hull_meV_per_atom": 19, "magnetic_order": "ferromagnetic", "kind_of_order_is_decided_in_this_method": false}, "notes_on_the_results": {"notes": ["The remaining notes are on the crystal's structure and ground state.", "The magnetic order is undecided, since the lowest states are too close to rank with confidence.", "The gap depends on the order: in r²SCAN+rVV10 and on the same k-points, another state, with opposed spins and no net moment, has a gap that is 0.08 eV wider."]}, "run_times": {"this_property": ["Our DFT code, r²SCAN+rVV10 single point with Bader charges (16 atoms, 128 k-points, spin-polarised): 48 s on 16 vCPUs (AMD EPYC)."]}}